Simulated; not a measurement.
{"reaction": "FeCpEt(CO)2 → FeEt(CO)2 + Cp", "what": "Loss of Cp from dicarbonyl(cyclopentadienyl)(ethyl)iron as a radical, in the gas", "ligands": {"Cp": "cyclopentadienyl", "Et": "ethyl", "CO": "carbonyl"}, "about": "Each species is calculated as one uncharged molecule in vacuum, in its lowest form found, whatever its form in a real solid, liquid or vapour. Molecules are chosen to fill series, and some have never been made.", "series": ["Loss of Cp from FeCp(CO)2Z as a radical, in the gas"], "method": {"program": "The DFT code, in Gaussian basis sets, with all electrons and scalar relativity (X2C).", "structures": "Shapes, conformers and spins were searched with the learned potential OrbMol-v2. The lowest few of each spin were then relaxed in PBE0-D3(BJ), which also gave the harmonic vibrations. That used x2c-TZVPPall on C and H, and the energies' basis on other atoms.", "energies": "Single points on those structures, each with a search for lower electronic states, in x2c-TZVPPall (quadruple zeta from K on) with added diffuse functions, and with no counterpoise correction. Open shells are unrestricted, and so is a singlet where that lowers it. Each species has the spin that is lowest in ωB97M-V, which is the main method. ωB97M(2) is a double hybrid. Its second-order term can fail badly for a partly filled d shell, above all in the first row.", "CCSD(T)": "On restricted Hartree–Fock orbitals, in x2c-TZVPPall, plus MP2's change on going to x2c-QZVPPall with added diffuse functions. Hf to Hg instead have cc-pwCVTZ-PP and cc-pwCVQZ-PP, with core potentials. The valence is correlated, with any shells just under it, and the rest is frozen. It isn't extrapolated to a complete basis.", "thermal_terms": "An ideal gas at 1 bar, of rigid rotors with PBE0-D3(BJ)'s unscaled harmonic vibrations. The entropy of modes under about 100 cm⁻¹ is damped by Grimme's formula. Only one conformer counts, so entropies and free energies of floppy molecules are rough. All the methods share these terms, and the spin–orbit shift.", "charges_and_bond_orders": "Intrinsic charges and spin populations come from the DFT code's own form of intrinsic atomic orbitals, and bond orders are Wiberg–Mayer indices in similar orbitals.", "spin_orbit_coupling": "Only degenerate radicals' first-order lowering is counted, from their PBE0 orbitals, or for a free atom from the DFT code's built-in PBE atom."}, "check_against_measurements": "This reaction counts as unchecked, as the check had too few cases like it. On 30 measured transition metals' bond enthalpies (nearly all to F, Cl or methyl, and none of them to Zr or Hf), ωB97M-V is off by a mean of 18 kJ/mol (4.8%), and passes the marks that were set beforehand.", "check_of_the_search": "Of 139 random reactions that were searched again, with 2.5 times the effort and other random starts, 0 of 263 species and 2 of 32 saddles came out over 4 kJ/mol lower. The largest fall in a barrier was 41 kJ/mol (13%). The reaction enthalpies moved by a mean of 0.1 kJ/mol (0.04%). That leaves out 1 whose repeat hadn't ended.", "doubts": ["Some of these results are doubtful; see the notes after them."], "products_less_reactants": {"enthalpy_at_298_K_kJ_per_mol": {"ωB97M-V": 319.1, "PBE0-D3(BJ)": 297.7, "r²SCAN-D4": 314.3, "ωB97M(2)": 424.0, "CCSD(T)": 370.5}, "agreement": "The 5 values agree on its sign. They span 126 kJ/mol, or 40% of ωB97M-V's.", "its_parts_kJ_per_mol": {"ωB97M-V electronic energy": 340.2, "spin–orbit shift": 0.0, "PBE0-D3(BJ) zero-point energy": -25.9, "heating to 298 K": 4.8}, "PBE0-D3(BJ)_entropy_at_298_K_J_per_mol_K": 213, "ωB97M-V_Gibbs_energy_at_1_bar_kJ_per_mol": {"298 K": 256, "500 K": 213, "700 K": 170}, "D3(BJ)_dispersion's_part_of_PBE0's_value_kJ_per_mol": 20.2}, "the_broken_bond_in_PBE0-D3(BJ)": {"ligand": "Cp", "binds": "by 5 of its 5 possible donor atoms", "distances_Å": {"Fe–C": [2.093, 2.093, 2.096, 2.097, 2.101]}, "sum_of_those_bonds'_orders": 1.22, "ligand's_intrinsic_charge_e": -0.3, "ligand's_Bader_charge_e": -0.23, "electronic_energy_to_part_the_unrelaxed_fragments_kJ_per_mol": 491, "their_relaxation_afterwards_kJ_per_mol": {"the rest": -158, "the ligand": -13}}, "ceilings_on_the_rate": {"method": "A rough ceiling, as no path was searched: the equilibrium constant, times the rate at which the two products would rejoin if every collision of hard spheres 5 Å across did so, and at most kT/h. A barrier to rejoining, a change of spin or the need to line up makes the real rate lower, perhaps by powers of ten. It's the forward rate alone, in the high-pressure limit, so a small molecule at a reactor's pressure can be far slower, and a surface far faster. The rates aren't checked against measurements, and an error of 10 kJ/mol changes one 8-fold at 300 °C. The methods share their entropies, whose error can be tenfold too, and isn't in the spread.", "200 °C": {"log10_of_the_rate_per_s": {"PBE0-D3(BJ)": -12.0, "r²SCAN-D4": -13.8, "ωB97M(2)": -25.9, "CCSD(T)": -20.0}, "spread_across_methods_in_powers_of_ten": 13.9, "in_ωB97M-V": {"set_by": "the products' parting", "ΔH_kJ_per_mol": 319, "log10_of_the_prefactor_of_exp(−ΔH/RT)_per_s": 20.9}}, "300 °C": {"log10_of_the_rate_per_s": {"PBE0-D3(BJ)": -6.3, "r²SCAN-D4": -7.8, "ωB97M(2)": -17.8, "CCSD(T)": -12.9}, "spread_across_methods_in_powers_of_ten": 11.5, "in_ωB97M-V": {"set_by": "the products' parting", "ΔH_kJ_per_mol": 319, "log10_of_the_prefactor_of_exp(−ΔH/RT)_per_s": 20.8}}, "400 °C": {"log10_of_the_rate_per_s": {"PBE0-D3(BJ)": -2.3, "r²SCAN-D4": -3.6, "ωB97M(2)": -12.1, "CCSD(T)": -7.9}, "spread_across_methods_in_powers_of_ten": 9.8, "in_ωB97M-V": {"set_by": "the products' parting", "ΔH_kJ_per_mol": 318, "log10_of_the_prefactor_of_exp(−ΔH/RT)_per_s": 20.7}}}, "species": [{"species": "FeCpEt(CO)2", "name": "dicarbonyl(cyclopentadienyl)(ethyl)iron", "formula": "C9H10FeO2", "spin": "singlet", "spins_tried": ["singlet", "triplet", "quintet"], "starts_relaxed": {"by the learned potential": 46, "by DFT, until clearly higher": 6}, "in_PBE0-D3(BJ)": {"bonds_to_the_centre": [{"ligand": "Cp", "count": 1, "binds": "by 5 of its 5 possible donor atoms", "distances_Å": {"Fe–C": [2.093, 2.093, 2.096, 2.097, 2.101]}, "sum_of_those_bonds'_orders": 1.22, "ligand's_intrinsic_charge_e": -0.3}, {"ligand": "Et", "count": 1, "distances_Å": {"Fe–C": 2.043}, "bond_order": 0.65, "relaxed_force_constant_N_per_m": 171, "ligand's_intrinsic_charge_e": -0.24}, {"ligand": "CO", "count": 2, "distances_Å": {"Fe–C": 1.738}, "bond_order": 0.96, "relaxed_force_constant_N_per_m": 342, "ligand's_intrinsic_charge_e": -0.08}], "angles_degrees": {"C–Fe–C": [86, 94], "C–Fe–Cp": [122, 127, 128]}, "centre's_charge_e": {"intrinsic": 0.7, "Bader": 0.81}, "dipole_moment_D": 2.69, "highest_filled_level_eV": -6.78, "orbital_gap_eV": 6.21, "zero_point_energy_kJ_per_mol": 444.1, "entropy_at_298_K_J_per_mol_K": 452, "strongest_harmonic_infrared_bands_[cm⁻¹,km/mol]": [[614, 64], [627, 85], [675, 63], [2078, 889], [2120, 784]], "atoms_Å": "Fe 0.000 0.000 0.000; C 0.538 0.770 1.870; C 0.683 1.777 0.889; C 1.615 1.336 -0.072; C 2.070 0.041 0.324; C 1.409 -0.304 1.517; H -0.111 0.807 2.730; H 0.134 2.704 0.852; H 1.928 1.878 -0.950; H 2.779 -0.573 -0.209; H 1.521 -1.230 2.058; C -2.580 1.407 0.670; C -1.705 1.008 -0.504; H -3.458 1.970 0.333; H -2.053 2.040 1.389; H -2.949 0.538 1.219; H -1.368 1.894 -1.049; H -2.302 0.426 -1.209; C 0.057 -0.499 -1.664; O 0.093 -0.806 -2.764; C -1.057 -1.295 0.470; O -1.765 -2.134 0.786"}}, {"species": "FeEt(CO)2", "name": "dicarbonyl(ethyl)iron", "formula": "C4H5FeO2", "spin": "doublet", "⟨S²⟩_in_ωB97M-V": 0.792, "spins_tried": ["doublet", "quartet"], "starts_relaxed": {"by the learned potential": 50, "by DFT, until clearly higher": 3}, "in_PBE0-D3(BJ)": {"bonds_to_the_centre": [{"ligand": "Et", "count": 1, "distances_Å": {"Fe–C": 1.959}, "bond_order": 0.56, "relaxed_force_constant_N_per_m": 210, "ligand's_intrinsic_charge_e": -0.31}, {"ligand": "CO", "count": 1, "distances_Å": {"Fe–C": 1.748}, "bond_order": 1.01, "relaxed_force_constant_N_per_m": 334, "ligand's_intrinsic_charge_e": -0.11}, {"ligand": "CO", "count": 1, "distances_Å": {"Fe–C": 1.776}, "bond_order": 0.97, "relaxed_force_constant_N_per_m": 316, "ligand's_intrinsic_charge_e": -0.19}], "angles_degrees": {"C–Fe–C": [97, 166]}, "centre's_charge_e": {"intrinsic": 0.61, "Bader": 0.78}, "centre's_intrinsic_spin_population": 1.33, "dipole_moment_D": 3.17, "highest_filled_level_eV": -6.33, "orbital_gap_eV": 4.56, "zero_point_energy_kJ_per_mol": 212.8, "entropy_at_298_K_J_per_mol_K": 379, "strongest_harmonic_infrared_bands_[cm⁻¹,km/mol]": [[578, 57], [652, 51], [2058, 1296], [2100, 35], [2128, 706]], "atoms_Å": "Fe 0.000 0.000 0.000; C -0.261 -1.577 -1.442; C 1.107 -1.301 -0.958; H -0.674 -2.547 -1.169; H -1.096 -0.864 -0.958; H -0.441 -1.374 -2.497; H 1.568 -2.073 -0.348; H 1.802 -0.889 -1.685; C 1.298 0.753 0.897; O 2.164 1.230 1.473; C -1.324 0.993 0.643; O -2.162 1.645 1.071"}}, {"species": "Cp", "name": "cyclopentadienyl radical", "formula": "C5H5", "smiles": "[CH]1C=CC=C1", "spin": "doublet", "⟨S²⟩_in_ωB97M-V": 0.767}], "notes_on_the_results": {"doubts": ["ωB97M-V's reaction energy is 51 kJ/mol below CCSD(T)'s 392 (both electronic), so the main value is unsure.", "The reaction energy by ωB97M(2) lies 105 kJ/mol outside the range of ωB97M-V, PBE0-D3(BJ) and r²SCAN-D4. Either side may be wrong, as where one determinant describes a species badly.", "CCSD(T) is unsure for FeCpEt(CO)2, whose T1 diagnostic is 0.049.", "CCSD(T) is unsure for FeEt(CO)2, whose T1 diagnostic is 0.048."]}, "run_times": ["search over shapes, conformers and spins, with the learned potential OrbMol-v2, 3 runs (10 to 22 atoms): 20 to 301 s each on 4 vCPUs (AMD EPYC, Intel Xeon).", "PBE0-D3(BJ) relaxations and vibrations, in the DFT code (22 atoms): 1,617 s on 8 vCPUs (AMD EPYC).", "single points in four functionals, with PBE0's charges and bond orders, in the DFT code (22 atoms): 593 s on 8 vCPUs (AMD EPYC).", "PBE0-D3(BJ) relaxations and vibrations, in the DFT code, 2 runs (10 to 12 atoms): 28 to 791 s each on 4 vCPUs (AMD EPYC).", "single points in four functionals, with PBE0's charges and bond orders, in the DFT code, 2 runs (10 to 12 atoms): 54 to 367 s each on 4 vCPUs (AMD EPYC).", "CCSD(T) in a triple-zeta basis, and MP2 in a quadruple-zeta one, in the DFT code (22 atoms): 41 s on one H200.", "CCSD(T) in a triple-zeta basis, and MP2 in a quadruple-zeta one, in the DFT code (12 atoms): 1,758 s on 16 vCPUs (AMD EPYC).", "CCSD(T) in a triple-zeta basis, and MP2 in a quadruple-zeta one, in the DFT code (10 atoms): 66 s on 8 vCPUs (AMD EPYC).", "PBE0-D3(BJ) single points of the two unrelaxed fragments, in the DFT code (12 atoms): 17 s on 8 vCPUs (AMD EPYC)."]}